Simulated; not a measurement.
{"formula": "Sr3B2Se6", "space_group": "C2/c", "property": "relaxed structure and formation energy", "method": {"name": "r²SCAN+rVV10", "program": "dft"}, "notes": ["A learned potential took the relaxation's first steps, and DFT finished it. No distortion of lower symmetry was looked for, except any that an order of spins or orbitals brings, so the crystal may be unstable against one.", "The hull is built from a list of measured and predicted phases of these elements, in the same method. Most of those were relaxed by a learned potential and then loosely by DFT, which in a few left the potential's cell as it was.", "A label such as Sr1 counts that element's sites, in the structure's order.", "Our list of phases has no other structure of this formula, so none was compared.", "The gap in r²SCAN+rVV10 is typically 20 to 30% too narrow, by our tests."], "structure": {"cell": {"a": 10.536, "b": 6.936, "c": 16.098, "beta": 102.89}, "sites": [["Sr", "4e", 0, 0.0246, 0.25], ["Sr", "8f", 0.162, 0.4842, 0.5865], ["B", "8f", 0.1379, 0.3873, 0.8654], ["Se", "8f", 0.0717, 0.1884, 0.9328], ["Se", "8f", 0.1108, 0.3428, 0.3935], ["Se", "8f", 0.2229, 0.2946, 0.7773]], "relaxed_in": "r²SCAN+rVV10", "before_relaxation": {"source": "a guess, made by putting other elements into another crystal's structure, and relaxing or resizing it with learned potentials", "space_group": "C2/c", "cell": {"a": 10.645, "b": 6.939, "c": 16.182, "beta": 102.65}, "sites": [["Sr", "4e", 0, 0.024, 0.25], ["Sr", "8f", 0.1621, 0.4847, 0.586], ["B", "8f", 0.1384, 0.391, 0.8648], ["Se", "8f", 0.0734, 0.1921, 0.9324], ["Se", "8f", 0.1107, 0.3394, 0.3929], ["Se", "8f", 0.2223, 0.2963, 0.7771]]}}, "values": {"formation_energy_eV_per_atom": -1.376, "energy_above_hull_meV_per_atom": 16, "cohesive_energy_eV_per_atom": 4.53, "band_gap_eV": 2.16, "gap_is_direct": false, "least_direct_gap_eV": 2.19, "density_g_per_cm3": 4.39, "volume_Å3_per_atom": 26.06, "magnetic_order": "none", "dimensions_of_bonding": 3, "is_polar": false, "nearest_neighbours_Å": {"B–Se": 1.95, "Sr–Se": 3.12}, "neighbours": {"Sr1": "8 Se at 3.19 to 3.30 Å", "Sr2": "8 Se at 3.12 to 3.34 Å", "B": "3 Se (1 at 1.95, 1 at 1.96 and 1 at 1.98 Å)", "Se1": "1 B at 1.98 Å and 4 Sr at 3.17 to 3.34 Å", "Se2": "1 B at 1.96 Å and 4 Sr at 3.19 to 3.26 Å", "Se3": "1 B at 1.95 Å and 4 Sr at 3.12 to 3.30 Å"}, "shortest_distances_of_other_pairs_Å": {"Sr–B": 3.48, "Sr–Sr": 3.9}, "lowest_mixture_of_other_formulas": [{"formula": "SrSe", "space_group": "Fm-3m", "share_of_atoms": 0.493, "formation_energy_eV_per_atom": -2.388, "structure_is_from": "the Materials Project"}, {"formula": "BSe", "space_group": "C2/m", "share_of_atoms": 0.26, "formation_energy_eV_per_atom": -0.238, "structure_is_from": "our own calculations"}, {"formula": "Sr2B4Se13", "space_group": "P2_1/c", "share_of_atoms": 0.247, "formation_energy_eV_per_atom": -0.618, "structure_is_by_analogy": true}], "energy_above_that_mixture_meV_per_atom": 16}, "notes_on_the_results": {"notes": ["Through its 8 Se, Sr1 shares faces with 2 Sr, edges with 4 Sr and 2 B, and corners with 8 Sr and 4 B. Through its 8 Se, Sr2 shares faces with 2 Sr, edges with 4 Sr and 3 B, and corners with 8 Sr and 2 B. Through its 3 Se, B shares edges with 4 Sr, and corners with 4 Sr.", "The formation energy is relative to fcc Sr (ferromagnetic in r²SCAN+rVV10, unlike the real metal; the moments lower that metal by about 8 meV per Sr atom), α-rhombohedral B and trigonal Se.", "The relaxed crystal is itself among the listed phases, one built by analogy with a form of Sr₃B₂S₆.", "No moments survive from a start with parallel spins.", "The band gap is indirect, from a point near k = (0.37, 0, 0.31) to a point near k = (0.63, 0, 0.19). At their nearest, the two edges' k-points lie 0.16 Å⁻¹ apart. The least direct gap lies at a point near k = (0.56, 0, −0.56). Here k is in the reciprocal axes of the conventional cell."], "on_the_method": {"known_error": "On compounds with a large volume per atom in our tests, it missed measured formation enthalpies by 0.06 eV per atom and volumes by 1.7% on average. Its competing phases and elements may have used any of our builds. Put on one zero, their energies agreed within 0.13 meV per atom in nine of ten, but about one magnetic run in fifty ended in another state."}}, "run_times": {"relaxation_and_ground_state": ["The learned potential PET-MAD, first guess at the structure, which DFT may not use (22 atoms): 13 s on 4 vCPUs (AMD EPYC).", "r²SCAN+rVV10 single point, 2 runs (22 atoms): 15 s (24 k-points, spin-polarised) and 16 s (72 k-points) on 16 vCPUs (AMD EPYC).", "r²SCAN+rVV10 relaxation (22 atoms, 24 k-points, 5 steps): 16 s on 16 vCPUs (AMD EPYC).", "r²SCAN+rVV10 single point with band energies, 4 runs (22 atoms, 24 k-points): from 16 s (bands at 15 k-points) to 28 s (bands at 60 k-points) on 16 vCPUs (AMD EPYC), summing to 94 s.", "Together these used 38 vCPU-minutes."]}}